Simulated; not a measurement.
{"formula": "VNi12Cu3", "space_group": "P4/mmm", "property": "electric field gradients and quadrupole couplings", "method": {"name": "r²SCAN", "program": "our DFT code", "known_error": "In our tests on 74 crystals, none a known magnet or with a U, 83 quadrupole couplings lay typically 10% from the measured ones, but small ones can be far off, and in four salts with nearly degenerate d orbitals Fe's Mössbauer splittings were mostly 1.6 to 3 times too large."}, "notes": ["The gradients are for atoms at rest. Vzz is the tensor's principal value of largest size. A coupling is the size of eQVzz/h, for the isotope's tabulated quadrupole moment Q (Stone, IAEA, INDC(NDS)-0833, 2021). A site's number counts its element's sites in the structure's order.", "The gradients are those of the magnetic state, whose order, uneven filling of the orbitals or slight distortion can give a site a gradient or an asymmetry that the structure's symmetry forbids. Where it makes a site's atoms differ, the largest is given. An NQR line leaves out the hyperfine field of that order, which would split it.", "The remaining notes are on the crystal's structure and ground state.", "r²SCAN can give a metal moments that are too large, or that the real one lacks, and can choose the wrong order."], "caution": "Some of these results are doubtful; see the notes after them.", "structure": {"cell": {"a": 3.503, "c": 13.991}, "sites": [["V", "1a", 0, 0, 0], ["Ni", "1c", 0.5, 0.5, 0], ["Ni", "1d", 0.5, 0.5, 0.5], ["Ni", "2h", 0.5, 0.5, 0.2501], ["Ni", "4i", 0, 0.5, 0.1238], ["Ni", "4i", 0, 0.5, 0.3751], ["Cu", "1b", 0, 0, 0.5], ["Cu", "2g", 0, 0, 0.251]], "relaxed_in": "r²SCAN", "starting_structure": "a calculated one from the Alexandria database"}, "values": {"sites": {"V": {"Vzz_1e21_V_per_m2": -0.22, "asymmetry": 0.0, "isotope": "51V", "quadrupole_coupling_size_MHz": 0.276, "highest_NQR_line_MHz": 0.059}, "Ni1": {"Vzz_1e21_V_per_m2": -4.49, "asymmetry": 0.0, "isotope": "61Ni", "quadrupole_coupling_size_MHz": 17.6, "highest_NQR_line_MHz": 8.8}, "Ni2": {"Vzz_1e21_V_per_m2": 1.29, "asymmetry": 0.0, "isotope": "61Ni", "quadrupole_coupling_size_MHz": 5.07, "highest_NQR_line_MHz": 2.53}, "Ni3": {"Vzz_1e21_V_per_m2": 2.33, "asymmetry": 0.0, "isotope": "61Ni", "quadrupole_coupling_size_MHz": 9.11, "highest_NQR_line_MHz": 4.56}, "Ni4": {"Vzz_1e21_V_per_m2": -1.15, "asymmetry": 0.72, "isotope": "61Ni", "quadrupole_coupling_size_MHz": 4.49, "highest_NQR_line_MHz": 2.43}, "Ni5": {"Vzz_1e21_V_per_m2": 1.6, "asymmetry": 0.24, "isotope": "61Ni", "quadrupole_coupling_size_MHz": 6.27, "highest_NQR_line_MHz": 3.16}, "Cu1": {"Vzz_1e21_V_per_m2": 0.08, "asymmetry": 0.0, "Vzz_axis": "along c", "isotope": "63Cu", "quadrupole_coupling_size_MHz": 0.401, "highest_NQR_line_MHz": 0.201}, "Cu2": {"Vzz_1e21_V_per_m2": 0.3, "asymmetry": 0.0, "Vzz_axis": "along c", "isotope": "63Cu", "quadrupole_coupling_size_MHz": 1.6, "highest_NQR_line_MHz": 0.801}}}, "ground_state": {"method": "r²SCAN", "program": "our DFT code", "energy_above_hull_meV_per_atom": 37, "magnetic_order": "ferromagnetic", "kind_of_order_is_decided_in_this_method": false}, "notes_on_the_results": {"notes": ["At Cu1, a coarser mesh of k-points changes the gradient by 13%.", "By Löwdin's projections, Cu1's d orbitals hold 9.73 electrons, and dxy + dx²−y² − (dxz + dyz)/2 − dz² is 0.00, with z along the axis of Vzz; Cu2's d orbitals hold 9.75 electrons, and dxy + dx²−y² − (dxz + dyz)/2 − dz² is 0.00, with z along the axis of Vzz. These counts move charge from anions to cations, so they compare only between sites with like neighbours, and to about 0.03 electron. A positive imbalance makes Vzz more positive, but uneven p orbitals, which aren't counted, often outweigh it.", "The gradient at Ni1, Ni2, Ni3, Ni4 and Ni5 is less sure than the known error says. In our repeats of gradients over 0.3 × 10²¹ V/m² that passed our other checks, our DFT code's and VASP's sizes differed by over a quarter at 17 of 48 sites of Ni and 12 of 44 of Ir, against 4% of all others.", "At V, Ni1, Ni2, Ni3, Ni4 and Ni5, a coarser mesh of k-points may change the gradient by up to a quarter, or by 0.04 × 10²¹ V/m² where it is small.", "The remaining notes are on the crystal's structure and ground state.", "The magnetic order is undecided, since the lowest states are too close to rank with confidence."]}, "run_times": {"this_property": ["Our DFT code, r²SCAN single point with electric field gradients, 2 runs (16 atoms, spin-polarised): 1.9 min (512 k-points) and 2.4 min (1,176 k-points) on 16 vCPUs (Intel Xeon).", "Our DFT code, r²SCAN single point (16 atoms, 1,568 k-points, spin-polarised): 9.2 min on 16 vCPUs (Intel Xeon).", "Together these used 3.6 vCPU-hours."]}}